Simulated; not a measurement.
{"property": "hyperfine couplings of a paramagnetic defect, as ESR and ENDOR would see them", "host": "germanium", "formula": "Ge", "defect": "an interstitial Zn", "symbol": "Zn_i", "charge": 1, "spin_S": "1/2", "method": "Every coupling is calculated by DFT, and not measured, in the plane-wave PAW program VASP 6.6.1 (a patched build), with the tensors as in Szász, Hornos, Marsman and Gali (Phys. Rev. B 88, 075202). Each is under its method's name: the screened hybrid HSE06; DD-PBE0, an unscreened hybrid with a share of 1/ε∞ = 0.065 of exact exchange (with ε∞ from HSE06 in our DFT code); the meta-GGA r²SCAN; or the GGA PBEsol. With less exact exchange a trapped carrier tends to spread further. The cell has 216 sites, on the measured lattice (at 298 K, doi:10.1107/S0021889875010965), with one mean-value k-point, a cutoff of 400 eV and the PAW files Ge_GW and Zn_GW. The starting structure and the spin came from an earlier search over sites, shapes and spins, in r²SCAN and HSE06 in our DFT code. HSE06 relaxed it at that spin, aiming at forces under 0.05 eV/Å. Each method was then made self-consistent at that one structure and spin, from HSE06's orbitals. To show the one k-point's error, which is probably smaller in the hybrids, PBEsol was also run on a 2×2×2 Monkhorst–Pack mesh. It leaves out the frozen core's polarisation at Ge and Zn. No quadrupole coupling is given for Ge, as the field gradient there depends too much on the PAW file or on spin–orbit coupling. The calculation is scalar-relativistic, with no spin–orbit coupling, and so has no g shift and no orbital term. It has no vibrations either. Nuclear spins, moments and abundances are from EasySpin's table, after Stone (IAEA INDC(NDS)-0658 and 0650). For Zn the quadrupole moment is from Stone's later table (INDC(NDS)-0833).", "lab_check": "For nuclei other than transition-metal guests' own, the method passed its check against 73 measured couplings of 45 centres: HSE06's median error in a coupling's size was 7%, with 65 within 30%. DD-PBE0's was 7%, r²SCAN's 10% and PBEsol's 19%. HSE06's median error in 16 measured quadrupole couplings' sizes was 8%, and 58 of 71 centres had the point group of their source's model. Signs weren't checked, and many of the measured values were read from abstracts or from others' tables. Another 8 measured centres have no finished calculation.", "known_error": "In tests in HSE06 on a few centres, the largest coupling of the atom with the most spin changed by up to 7% in a cell twice as large (5 centres, in SiC, AlN, Si₃N₄ and HfO₂), by up to 3% with a higher cutoff and finer grids (9 centres), and by under 1% when relaxed further (10). In the first two of those tests, weaker couplings changed by up to 11% and 6%. All of those were at the Γ point. For five more centres in smaller cells of InGaZnO₄, In₂O₃ and ZnO, three of them at a mean-value point, the higher cutoff and finer grids changed none by over 4%. In narrower gaps the spin reaches further, and the errors are larger: for Se⁺ in Si, in PBEsol, 512 sites on a mesh changed the nearest Si's coupling by about 20%, and a weaker one by over a factor of two. Each PAW file was tested on a few small radicals or free ions, against all-electron X2C in PySCF in the same functional, with the coupling's operator by our own code. Each isotope below has VASP's error in a for the worst test with s-like spin, and for the worst with pure p or d spin, whose a comes from polarisation alone, where there was such a test. Those errors are percentages of the all-electron HSE06 value, and a positive one lies on the side away from zero. With p or d spin, much of r²SCAN's and PBEsol's difference from HSE06 in a is this error in the core's treatment, so b and the atoms' spins compare the functionals more fairly. The field gradients weren't tested in that way. Quadrupole couplings of B, Zn, Ga, Ge and In may be somewhat off. Searching 47 defects again, with three times the random moves, found a state that was over 0.1 eV lower at 5 of their 154 stable charges (3%), all in oxides.", "definitions": "Couplings are for H = S·A·I, with the state's whole spin S, and include the sign of the isotope's magnetic moment. The isotropic part a is the contact term. The axial part b is half of the dipolar principal value of largest size, so an axial tensor has a + 2b along its axis and a − b across it. At g = 2, 28.0 MHz splits a line by 1 mT. Vzz is the electric field gradient's principal value of largest size, and η is |Vxx − Vyy|/|Vzz|. In the methods other than HSE06, b and Vzz are from the principal values whose axes lie nearest to HSE06's. An atom's spin is the net spin, in electrons, of all the space that is nearer to it than to any other atom, so a vacancy's is shared among its neighbours. The parts by angular momentum are those within its PAW sphere, which misses much of a diffuse orbital and can take in some of a neighbour's. Places are in Å from the defect's middle. They and the axes are in the Cartesian frame of the primitive cell below. A small v is a vacancy.", "notes": ["In HSE06 13% of the net spin lies on the half of the cell's atoms that are furthest from the defect and from its main spins, so its couplings probably depend on the cell's size."], "structure_in_HSE06": {"in_words": "One Zn lies between the sites, with 10 Ge at 2.56 to 2.88 Å.", "atoms_as_element_x_y_z_spin": ["Zn 0.00 0.00 0.00 0.24", "Ge 1.48 -1.48 1.48 0.02", "Ge 1.47 1.49 -1.48 0.02", "Ge -1.49 -1.47 -1.48 0.02", "Ge -1.48 1.48 1.48 0.02", "Ge -0.01 -2.86 0.00 0.01", "Ge -0.01 0.00 2.86 0.01", "Ge 2.86 0.01 0.00 0.01", "Ge -2.87 0.01 0.00 0.01", "Ge 0.00 0.01 -2.87 0.01", "Ge -0.01 2.88 0.00 0.01"]}, "spin_on_all_atoms_by_element": {"HSE06": {"Ge": 0.75, "Zn": 0.24}, "DD-PBE0": {"Ge": 0.79, "Zn": 0.21}, "r²SCAN": {"Ge": 0.77, "Zn": 0.23}, "PBEsol": {"Ge": 0.81, "Zn": 0.19}, "PBEsol on the mesh": {"Ge": 0.81, "Zn": 0.19}}, "isotopes": {"⁶⁷Zn": {"I": "5/2", "γ/2π_MHz/T": 2.669, "Q_barn": 0.122, "natural_abundance_percent": 4.1, "tests_on_radicals": {"with s-like spin": {"all_electron_a_in_HSE06_MHz": 577, "VASP's_error_percent": {"HSE06": -2, "r²SCAN": -1, "PBEsol": 0}}, "VASP's_error_in_b_in_HSE06_percent": 3}}, "⁷³Ge": {"I": "9/2", "γ/2π_MHz/T": -1.49, "Q_barn": -0.19, "natural_abundance_percent": 7.73, "tests_on_radicals": {"with s-like spin": {"all_electron_a_in_HSE06_MHz": -209, "VASP's_error_percent": {"HSE06": 1, "r²SCAN": -2, "PBEsol": 1}}, "with pure p spin": {"all_electron_a_in_HSE06_MHz": -60.2, "VASP's_error_percent": {"HSE06": -3, "r²SCAN": -14, "PBEsol": 0}}, "VASP's_error_in_b_in_HSE06_percent": 1}}}, "about_the_shells": "No symmetry was imposed on the runs. The approximate point group has those of the crystal's operations that keep the nearby atoms within 0.07 Å (0.2 Å in a flexible network, if its bonds match), and the main spins and their couplings within 15%, in HSE06 or on a mesh if one was run. Spins and tensors are averaged over it, since the supercell and its k-point often have less symmetry than the defect. Where they split like nuclei by more than that, the group found is too low. A shell is the nuclei of one element that lie about as far from the defect's middle and whose principal values match within about 5% of the largest, by symmetry or by chance. Its values are their mean, and its place, neighbours and axis are those of one of them. Only the defect's own atoms, those with the most spin and the most strongly coupled are given, and none that lies nearly as close to the defect's image in the next cell. The values are for one frozen structure, whose spin can be gathered on fewer atoms than ESR finds. A real centre that hops or tunnels between like distortions shows their average, and one on another of the host's sites may differ.", "approximate_point_group": "Td", "shells": [{"nucleus": "⁶⁷Zn", "count": 1, "role": "the defect's own and the one with the most spin in HSE06", "place_Å": "0.00 0.00 0.00", "neighbours": "10 Ge at 2.56 to 2.88 Å", "spin_on_each_atom": {"HSE06": 0.245, "DD-PBE0": 0.212, "r²SCAN": 0.231, "PBEsol": 0.189, "PBEsol on the mesh": 0.189}, "spin_in_its_sphere_in_HSE06": {"s": 0.186, "p": 0.009, "d": -0.004}, "isotropic_a_MHz": {"HSE06": 853, "DD-PBE0": 759, "r²SCAN": 833, "PBEsol": 683, "PBEsol on the mesh": 685}, "axial_b_MHz": {"HSE06": 0.0, "DD-PBE0": 0.0, "r²SCAN": 0.0, "PBEsol": 0.0, "PBEsol on the mesh": 0.0}, "principal_values_in_HSE06_MHz": [853, 853, 853], "quadrupole_coupling_eQVzz/h_MHz": {"HSE06": 0.0, "DD-PBE0": 0.0, "r²SCAN": 0.0, "PBEsol": 0.0, "PBEsol on the mesh": 0.0}}, {"nucleus": "⁷³Ge", "count": 4, "place_Å": "-2.90 -2.89 -2.90", "from_the_nearest_atom_with_the_most_spin_Å": 5.02, "neighbours": "4 Ge at 2.44 to 2.45 Å", "spin_on_each_atom": {"HSE06": 0.055, "DD-PBE0": 0.05, "r²SCAN": 0.056, "PBEsol": 0.046, "PBEsol on the mesh": 0.046}, "spin_in_its_sphere_in_HSE06": {"s": 0.009, "p": 0.028}, "isotropic_a_MHz": {"HSE06": -34.1, "DD-PBE0": -31.4, "r²SCAN": -34.0, "PBEsol": -30.5, "PBEsol on the mesh": -30.8}, "axial_b_MHz": {"HSE06": -2.84, "DD-PBE0": -2.56, "r²SCAN": -2.88, "PBEsol": -2.28, "PBEsol on the mesh": -2.28}, "principal_values_in_HSE06_MHz": [-39.8, -31.3, -31.3], "axis_of_b_in_HSE06": "0.58 0.58 0.58"}, {"nucleus": "⁷³Ge", "count": 4, "place_Å": "-1.48 1.48 1.48", "from_the_nearest_atom_with_the_most_spin_Å": 2.57, "neighbours": "4 Ge at 2.45 to 2.51 Å and 1 Zn at 2.57 Å", "spin_on_each_atom": {"HSE06": 0.018, "DD-PBE0": 0.02, "r²SCAN": 0.017, "PBEsol": 0.021, "PBEsol on the mesh": 0.02}, "spin_in_its_sphere_in_HSE06": {"s": 0.008, "p": -0.005, "d": 0.008}, "isotropic_a_MHz": {"HSE06": -32.9, "DD-PBE0": -31.2, "r²SCAN": -31.4, "PBEsol": -29.7, "PBEsol on the mesh": -29.5}, "axial_b_MHz": {"HSE06": 0.34, "DD-PBE0": 0.1, "r²SCAN": 0.45, "PBEsol": -0.04, "PBEsol on the mesh": -0.04}, "principal_values_in_HSE06_MHz": [-33.3, -33.3, -32.3], "axis_of_b_in_HSE06": "0.58 -0.58 -0.58"}, {"nucleus": "⁷³Ge", "count": 6, "place_Å": "-2.87 0.01 0.00", "from_the_nearest_atom_with_the_most_spin_Å": 2.87, "neighbours": "4 Ge at 2.45 to 2.51 Å and 1 Zn at 2.87 Å", "spin_on_each_atom": {"HSE06": 0.01, "DD-PBE0": 0.011, "r²SCAN": 0.01, "PBEsol": 0.012, "PBEsol on the mesh": 0.011}, "spin_in_its_sphere_in_HSE06": {"s": 0.003, "d": 0.003}, "isotropic_a_MHz": {"HSE06": -12.4, "DD-PBE0": -11.7, "r²SCAN": -12.2, "PBEsol": -11.2, "PBEsol on the mesh": -11.2}, "axial_b_MHz": {"HSE06": -0.17, "DD-PBE0": -0.22, "r²SCAN": -0.11, "PBEsol": -0.24, "PBEsol on the mesh": -0.24}, "principal_values_in_HSE06_MHz": [-12.7, -12.4, -12.1]}, {"nucleus": "⁷³Ge", "count": 12, "place_Å": "-1.43 -1.42 4.26", "from_the_nearest_atom_with_the_most_spin_Å": 4.71, "neighbours": "4 Ge at 2.44 to 2.45 Å", "spin_on_each_atom": {"HSE06": 0.008, "DD-PBE0": 0.008, "r²SCAN": 0.009, "PBEsol": 0.007, "PBEsol on the mesh": 0.007}, "spin_in_its_sphere_in_HSE06": {"s": 0.001, "p": 0.004}, "isotropic_a_MHz": {"HSE06": -3.28, "DD-PBE0": -3.18, "r²SCAN": -3.46, "PBEsol": -3.19, "PBEsol on the mesh": -3.37}, "axial_b_MHz": {"HSE06": -0.4, "DD-PBE0": -0.36, "r²SCAN": -0.41, "PBEsol": -0.32, "PBEsol on the mesh": -0.32}, "principal_values_in_HSE06_MHz": [-4.06, -2.9, -2.86], "axis_of_b_in_HSE06": "0.68 0.68 -0.26"}, {"nucleus": "⁷³Ge", "count": 12, "place_Å": "-1.42 7.08 7.08", "from_the_nearest_atom_with_the_most_spin_Å": 10.11, "neighbours": "4 Ge at 2.44 to 2.45 Å", "spin_on_each_atom": {"HSE06": 0.004, "DD-PBE0": 0.005, "r²SCAN": 0.005, "PBEsol": 0.005, "PBEsol on the mesh": 0.005}, "spin_in_its_sphere_in_HSE06": {"p": 0.001}, "isotropic_a_MHz": {"HSE06": -2.7, "DD-PBE0": -3.24, "r²SCAN": -3.1, "PBEsol": -3.81, "PBEsol on the mesh": -3.91}, "axial_b_MHz": {"HSE06": -0.12, "DD-PBE0": -0.12, "r²SCAN": -0.13, "PBEsol": -0.11, "PBEsol on the mesh": -0.11}, "principal_values_in_HSE06_MHz": [-2.94, -2.61, -2.55], "axis_of_b_in_HSE06": "0.68 0.52 0.52"}, {"nucleus": "⁷³Ge", "count": 12, "place_Å": "-2.84 -5.66 -5.67", "from_the_nearest_atom_with_the_most_spin_Å": 8.5, "neighbours": "4 Ge at 2.44 to 2.45 Å", "spin_on_each_atom": {"HSE06": 0.003, "DD-PBE0": 0.004, "r²SCAN": 0.003, "PBEsol": 0.004, "PBEsol on the mesh": 0.004}, "isotropic_a_MHz": {"HSE06": -1.73, "DD-PBE0": -2.09, "r²SCAN": -2.05, "PBEsol": -2.41, "PBEsol on the mesh": -2.22}, "axial_b_MHz": {"HSE06": -0.09, "DD-PBE0": -0.09, "r²SCAN": -0.09, "PBEsol": -0.08, "PBEsol on the mesh": -0.08}, "principal_values_in_HSE06_MHz": [-1.9, -1.67, -1.62], "axis_of_b_in_HSE06": "0.77 0.45 0.45"}, {"nucleus": "⁷³Ge", "count": 4, "place_Å": "-4.25 -4.25 4.25", "from_the_nearest_atom_with_the_most_spin_Å": 7.36, "neighbours": "4 Ge at 2.45 Å", "spin_on_each_atom": {"HSE06": 0.001, "DD-PBE0": 0.001, "r²SCAN": 0.001, "PBEsol": 0.002, "PBEsol on the mesh": 0.002}, "isotropic_a_MHz": {"HSE06": -1.54, "DD-PBE0": -1.97, "r²SCAN": -1.71, "PBEsol": -2.31, "PBEsol on the mesh": -2.12}, "axial_b_MHz": {"HSE06": -0.03, "DD-PBE0": -0.03, "r²SCAN": -0.04, "PBEsol": -0.03, "PBEsol on the mesh": -0.03}, "principal_values_in_HSE06_MHz": [-1.61, -1.51, -1.51]}], "agreement_between_methods": {"about": "Each is against HSE06. The overlap is 1 − Σ|s − s′|/Σ(|s| + |s′|) over all atoms, and is 1 where their spins are the same. The counts and the mean are over the shells above that have a principal value of 5 MHz or more in HSE06, and the mean is of the changes' sizes, in the principal value whose axis lies nearest to that of HSE06's largest.", "DD-PBE0": {"overlap_of_the_atoms'_spins": 0.94, "shells_with_the_same_sign_of_a": "4 of 4", "same_strongest_shell": true, "mean_change_in_the_largest_principal_value_percent": 8}, "r²SCAN": {"overlap_of_the_atoms'_spins": 0.98, "shells_with_the_same_sign_of_a": "4 of 4", "same_strongest_shell": true, "mean_change_in_the_largest_principal_value_percent": 2}, "PBEsol": {"overlap_of_the_atoms'_spins": 0.9, "shells_with_the_same_sign_of_a": "4 of 4", "same_strongest_shell": true, "mean_change_in_the_largest_principal_value_percent": 13}}, "host_crystal": {"space_group": "Fd-3m", "primitive_cell_Å": ["0.0000 2.8289 -2.8289", "-2.8285 -2.8288 0.0000", "0.0000 2.8289 2.8289"], "supercell_matrix": [[3, 6, 3], [3, 0, 3], [3, 0, -3]], "nearest_image_Å": 17}, "run_times": ["a rough start in PBEsol or PBEsol+U, an HSE06 relaxation, and the couplings in HSE06 and then in the three other methods, and in PBEsol on a mesh, in VASP (217 atoms): 12,396 s on 32 vCPUs (AMD EPYC)."]}